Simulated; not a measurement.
{"formula": "BaPdWO6", "space_group": "P312", "property": "surface energy and band edges", "of": {"face": "(1 0 -1 1)", "terminations": ["2 O, with Pd at 0.51 Å beneath it as cut", "2 O, with W at 0.49 Å beneath it as cut"]}, "method": {"name": "r²SCAN on a slab", "program": "dft"}, "notes": ["The cut breaks 5.2 Ba–O (2.69 Å), 2.6 Pd–O (2.00 Å) and 2.6 W–O (1.92 Å) bonds per nm², for the two new faces together.", "The slab's two sides differ, so its energy and stress are their means, and any pair of numbers is in the order of the terminations.", "The slab is bare and stoichiometric. A learned potential (PET-OMat) chose its cut.", "The values leave out spin–orbit coupling.", "The remaining notes are on the crystal's structure and ground state.", "In our tests on compounds of Rh, Ir, Pd, Pt or Au with oxygen or a halogen, the gap in r²SCAN was typically 30 to 50% narrower than HSE06's, which may itself be too wide."], "caution": "Some of these results are doubtful; see the notes after them.", "structure": {"cell": {"a": 5.256, "c": 5.719}, "sites": [["Ba", "1a", 0, 0, 0], ["Pd", "1d", "1/3", "2/3", 0.5], ["W", "1f", "2/3", "1/3", 0.5], ["O", "6l", 0.3895, 0.0112, 0.6897]], "relaxed_in": "r²SCAN", "starting_structure": "a calculated one from the Alexandria database", "slab": {"atoms": 45, "thickness_A": 17.8, "surface_cell": {"a": 5.26, "b": 7.77, "gamma": 70.2}}}, "values": {"mean_surface_energy_J_per_m2": null, "ionisation_energy_eV": null, "electron_affinity_eV": null}, "ground_state": {"method": "r²SCAN", "program": "dft", "energy_above_hull_meV_per_atom": 79, "magnetic_order": "none"}, "notes_on_the_results": {"notes": ["As cut, the slab has an electric field inside, from a polar cut or from charge that passes between its sides, and it wasn't relaxed. Another termination of this face needn't have one. Such a field tilts a slab's levels, and makes its energy depend on its thickness. So its figures are unreliable, and none is given as a value."], "on_the_method": {"known_error": "None applies, since it gives no value."}}, "run_times": {"this_property": ["The learned potential PET-OMat, first guess at the structure, which DFT may not use (9 atoms): 8 s on 4 vCPUs (AMD EPYC).", "The learned potential PET-OMat, screening and relaxations of candidate slabs, 5 runs (at most 128 atoms): from 1.7 min (1 face) to 8.4 min (13 faces) on 16 vCPUs, summing to 20 min.", "r²SCAN single point, 17 runs: from 20 s (54 atoms, 6 k-points, cell with vacuum) to 1.8 min (45 atoms, 110 k-points, cell with vacuum) on 16 vCPUs, summing to 12 min.", "r²SCAN single point, 6 runs: from 18 s (9 atoms, 84 k-points) to 36 s (9 atoms, 288 k-points) on 4 vCPUs (Intel Xeon), summing to 2.6 min.", "r²SCAN relaxation in a fixed cell, 8 runs (cell with vacuum): from 34 s (36 atoms, 6 k-points, 10 steps) to 1.7 min (81 atoms, 9 k-points, 8 steps) on 16 vCPUs, summing to 8.6 min.", "r²SCAN single point with band energies, 4 runs (cell with vacuum): from 92 s (72 atoms, 12 k-points, bands at 18 k-points) to 5.9 min (81 atoms, 16 k-points, bands at 14 k-points) on 16 vCPUs, summing to 11 min.", "r²SCAN single point with band energies, 2 runs (9 atoms, bands at 1 k-point): 11 s (81 k-points) and 11 s (4×4×4 k-mesh) on 4 vCPUs (Intel Xeon).", "HSE06 single point with band energies (9 atoms, 81 k-points, bands at 2 k-points): 12 s on 16 vCPUs (AMD EPYC).", "HSE06 single point, 4 runs (6 k-points, cell with vacuum): from 74 s to 4.2 min (both of those: 54 atoms) on 16 vCPUs, summing to 9.9 min.", "Together these used 17 vCPU-hours.", "These runs were for 6 cuts of its faces together."]}}